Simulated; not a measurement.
{"formula": "RbPbCuF6", "space_group": "Imma", "property": "band gap", "method": {"name": "HSE06, without phonons or spin–orbit coupling, but for the values that name the coupling", "program": "dft", "known_error": "In our tests on 44 magnetic insulators of 3d metals, HSE06 missed the measured gap, mostly an edge of absorption, by 0.7 eV on average, and was usually too wide."}, "notes": ["That is with the moments along c, and is only an estimate, since a magnet's band edges may be other states in the two methods.", "Coordinates of k are in the reciprocal axes of the conventional cell.", "The remaining notes are on the crystal's structure and ground state.", "r²SCAN can choose the wrong magnetic order, or give one to a crystal that really has none."], "caution": "The crystal's structure or ground state is in some doubt; see the notes after the results.", "values": {"band_gap_eV": 1.53, "gap_type": "direct", "valence_top_at": "zone-boundary point k = (0.5, 0, 0.5)", "conduction_bottom_at": "zone-boundary point k = (0.5, 0, 0.5)", "least_direct_gap_eV": 1.53, "band_gap_with_spin_orbit_eV": 1.52}, "structure": {"cell": {"a": 7.374, "b": 8.026, "c": 10.106}, "sites": [["Rb", "4e", 0, 0.25, 0.5918], ["Pb", "4a", 0, 0, 0], ["Cu", "4c", 0.25, 0.25, 0.25], ["F", "4e", 0, 0.25, 0.1997], ["F", "4e", 0, 0.25, 0.871], ["F", "16j", 0.2146, 0.0852, 0.3793]], "relaxed_in": "r²SCAN", "starting_structure": "a calculated one from the Alexandria database"}, "ground_state": {"method": "r²SCAN", "program": "dft", "energy_above_hull_meV_per_atom": 49, "band_gap_eV": 0.19, "band_gap_with_spin_orbit_eV": 0.17, "magnetic_order": "antiferromagnetic"}, "notes_on_the_results": {"notes": ["The gap with spin–orbit coupling is HSE06's, less the 0.01 eV that the coupling takes from the gap in r²SCAN on this structure.", "The coupling changes the ground state's gap by at most a third, and on average narrows its direct gaps by under a third of the least one, so the bands are taken not to be inverted by it.", "The remaining notes are on the crystal's structure and ground state.", "Against the structure on which the magnetic orders were first compared, the lowest one's relaxation strains the crystal by up to 1.2% and shifts atoms by up to 0.05 Å."]}, "run_times": {"this_property": ["HSE06 single point with band energies (18 atoms, 3×3×3 k-mesh, bands at 6 k-points, spin-polarised): 26 s on 16 vCPUs (AMD EPYC)."]}}